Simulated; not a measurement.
{"formula": "BaSrH2Cl2", "space_group": "P4mm", "property": "Bader charges", "method": {"name": "r²SCAN, with Bader's analysis of the density", "program": "our DFT code", "known_error": "In our tests on over 100 crystals, our DFT code's and VASP's mean charges of an element differed by 0.01 e in the median, and by about 0.3 e at most, in perchlorates, where our DFT code's match a calculation with all the electrons."}, "notes": ["A Bader charge is not an oxidation state: in a salt it's usually smaller, and in an alloy it also counts how the atoms share the space.", "Our own script averages the atoms' charges, and gives any maximum of the density on a bond between two like atoms of a non-metal or metalloid to those atoms.", "The remaining notes are on the crystal's structure and ground state.", "The gap in r²SCAN is typically 20 to 30% too narrow, by our tests."], "structure": {"cell": {"a": 4.257, "c": 7.116}, "sites": [["Ba", "1a", 0, 0, 0], ["Sr", "1b", 0.5, 0.5, 0.4108], ["H", "2c", 0.5, 0, 0.2156], ["Cl", "1a", 0, 0, 0.546], ["Cl", "1b", 0.5, 0.5, 0.8445]], "relaxed_in": "r²SCAN", "starting_structure": "a calculated one from the Open Quantum Materials Database"}, "values": {"mean_charges_e": {"Ba": 1.51, "Sr": 1.59, "H": -0.72, "Cl": -0.83}, "mean_basin_volumes_Å3": {"Ba": 25.2, "Sr": 19.1, "H": 11.9, "Cl": 30.4}}, "ground_state": {"method": "r²SCAN", "program": "our DFT code", "energy_above_hull_meV_per_atom": 13, "magnetic_order": "none"}, "run_times": {"this_property": ["Our DFT code, r²SCAN single point with Bader charges (6 atoms, 294 k-points): 9 s on 4 vCPUs (Intel Xeon)."]}}